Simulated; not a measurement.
{"property": "core-level binding energies and their shifts (XPS)", "surface": "hydroxylated monoclinic ZrO₂(-111), with 4.5 bridging OH per nm²", "species": "acetone (acetone), adsorbed whole. Its O is bonded to 1 Zr of the surface; 1 of its C is bonded to 1 O of the surface. Within the slab 2 Zr–O bonds opened and 1 Zr–O bond formed.", "structure_from": "r²SCAN+rVV10 in our DFT code relaxed it, after a search with a learned potential. It's the lowest structure found in which the adsorbate stays whole, and its reactions, which may lead lower, weren't searched for. In that functional it lies at -1.35 eV from the clean slab and the free adsorbate.", "series": ["Core levels after adsorption of aldehydes and ketones on hydroxylated monoclinic ZrO₂(-111), with 4.5 bridging OH per nm², changing the groups on the carbonyl", "Core levels after adsorption of acetone on hydroxylated crystalline oxides, changing the oxide"], "slab": "The slab was cut from the bulk crystal, with 3 trilayers, of which the lowest is held. Water was split on it, at places that were sought with the learned potential PET-MAD and ranked in r²SCAN+rVV10. Its back has the same ending, which is held too. Here its cell has 18 H, 79 O, 36 Zr and 3 C in all, on 1.33 nm², which makes 0.75 of the added species per nm². Every OH bridges two Zr, whereas half of those on the like face of HfO₂ are terminal, so the two differ in their sites as well as their cation.", "definition": "A binding energy is the energy that takes one electron out of that atom's core shell, with the other electrons relaxed and the nuclei held, as in the main line of an X-ray photoelectron spectrum (XPS). It counts from the clean face's vacuum level, with the substrate's own lines held where they are on the clean face, as spectra are aligned in practice. A measured spectrum counts from the sample's Fermi level, and so lies several eV lower, so it's the distances between the lines here, the substrate's included, that compare with one. A shift is this line less the other, so that a positive one is a higher binding energy. Its initial-state part is the change in the depth of the shell's Kohn–Sham level without a hole, and its final-state part is the rest, which is negative where the hole is better screened. Satellites, multiplets and vibrations are left out.", "method": "Plane-wave PAW DFT in VASP 6.6.1, in r²SCAN, HSE06 and PBEsol, all on that one structure, with a cutoff of 450 eV, real-space projectors, Gaussian smearing of 0.05 eV, the Γ point, and the Coulomb kernel cut off across the vacuum. The PAW files are H, O, Zr_sv and C. Each energy is the difference of two self-consistent total energies, with and without the hole (ΔSCF). The hole is spherical and has no spin, and the rest of the core is frozen. The runs have no spin. The electron leaves the slab. Our own classical correction turns the thin slab, with a hole in every cell, into a thick solid with one hole. It treats the hole as a charge in a layered dielectric (after Komsa and Pasquarello, Phys. Rev. Lett. 110, 095505, 2013), whose permittivity is the slab's own answer to a field in r²SCAN. With a hole the bands' fillings are held, with few or no empty bands, so VASP's warnings of too few bands and of their order are expected. The energy is minimised until a step gains under 3 meV, or for at most 16 steps (twice, if those still gain over 30), in PBEsol from the ground state's orbitals, and then in each other functional from the last one's. That aims at the state which grows out of the ground state, though where the hole pulls an empty level down, electrons can drift into it. Charges are Bader's, from critic2, and count the hole's own. They're only a rough guide to a shift, since a hole makes its atom's basin swell, and the border between two atoms of one element moves easily. So a species' gain of Bader electrons overstates what the hole draws from the slab, most of all where its atom is bonded to the surface. A bond here is a distance within about 0.4 Å of the sum of two covalent radii.", "scale": "The calculation gives only differences, so each functional is made to match one measured line of each element, which no shift depends on: O 1s at 539.9 eV in H2O gas (as given by Ozaki et al., 2016); C 1s at 290.84 eV in CH4 gas (as given by Wang and Chong, 2025); Zr 3d5/2 at 178.8 eV from the Fermi level in zirconium (as given by the X-Ray Data Booklet), with HSE06 made to match r²SCAN on ZrCl4 gas instead. ", "known_errors": "Our lab check was on OH, water and small molecules on oxides, half of them on TiO₂. r²SCAN missed 14 measured shifts between two lines of one element in one sample by 0.30 eV on average, or 11% of their mean size (HSE06 by 0.31 eV and PBEsol by 0.29 eV), and by 1.1 at most, and had the right sign in 14 of the 14 of 0.2 eV or more. It missed 4 distances between lines of unlike elements by 0.34 eV on average, or 0.16% (HSE06 by 0.26 eV and PBEsol by 0.53 eV), and by 0.5 at most. That met our own marks. It had no case like this one, with such a species on this sort of substrate, so these values' errors may be larger. A transition metal's own line in a compound is less sure: r²SCAN missed 6 measured shifts of Ti, Cr, Fe and Co between gases by 0.45 eV on average, or 18% (HSE06 by 0.30 eV). The scale of Zr is set in a metallic crystal, and carries over to other materials less well. On such scales r²SCAN's binding energies of gases were off from measurements by -0.1 to +0.1 eV for Sn, -1.2 to -0.3 eV for Ti, -1.1 to -0.3 eV for Cr, +0.3 to +0.4 eV for Fe and +0.2 to +0.9 eV for Co (at most 0.3%), and no other element was tested. A distance between such a line and another element's has that error too, and shifts between like compounds should be surer. On the molecules by which we chose the PAW files, r²SCAN's shifts differed on average from those of all-electron PySCF, whose whole core relaxes, by 0.03 eV for O (2%; 8 molecules; 0.05 eV in the final-state part alone), 0.05 eV for C (1%; 10 molecules; 0.03 eV in the final-state part alone) and 0.05 eV for Zr (2%; 4 molecules; 0.05 eV in the final-state part alone). In tests on a few insulators and semiconductors, a line moved by 0.03 eV on average and 0.16 at most with the holes twice as far apart, at the same coverage (21 holes, in PBEsol); by 0.03 eV on average and 0.10 at most with a thicker slab (9 holes, in PBEsol); by 0.01 eV on average and 0.08 at most with a finer k-mesh (15 holes, in PBEsol); by 0.03 eV on average and 0.13 at most with a cutoff of 600 eV and exact projectors (9 holes, in r²SCAN). Between our thin slabs of one compound, the distance of the substrate's own lines from each other varies by up to about 0.4 eV (0.7 in SrTiO₃). No shift of a surface species from a free molecule was checked against measurements, and such a one also has the error of the face's vacuum level. The lines are for this coverage, and include the field of the species in the other cells. In three PBEsol tests outside metals, a quarter of the coverage moved a line by 0.14 to 0.37 eV, or 14 to 27% of the species' change to the vacuum level. A line also depends on its structure: bonds 0.02 Å shorter moved one molecule's Hf 4f by 0.22 eV.", "substrate": {"about": "Its own lines are of a hole on one atom near the clean slab's middle, which is only 5 Å under its outermost atoms, moved by their initial-state shifts to the mean of that element's atoms there.", "binding_energy_eV": {"Zr 3d5/2": {"r²SCAN": 186.1, "HSE06": 186.12, "PBEsol": 185.78}, "O 1s": {"r²SCAN": 534.66, "HSE06": 534.63, "PBEsol": 534.83}}, "standard_deviation_of_those_atoms'_levels_in_r²SCAN_eV": {"Zr": 0.05, "O": 0.22}, "electronic_permittivity_in_the_slab's_middle_in_r²SCAN": 4.9, "change_of_the_vacuum_level_from_the_clean_face's_in_r²SCAN_eV": -0.21}, "lines": [{"line": "O 1s", "atom": "O1", "which_is": "O in acetone, bonded to C, and to Zr of the surface", "atoms_like_it_with_itself": 1, "bond_lengths_ang": {"C": [1.37], "surface Zr": [2.03]}, "height_over_the_clean_face's_outermost_heavy_atom_ang": 0.3, "binding_energy_eV": {"r²SCAN": 535.27, "HSE06": 535.22, "PBEsol": 535.39}, "shifts": [{"from": "the substrate's own line", "eV": {"r²SCAN": 0.61, "HSE06": 0.59, "PBEsol": 0.56}, "initial-state_part_in_r²SCAN_eV": -0.1, "final-state_part_in_r²SCAN_eV": 0.71}, {"from": "free acetone's O bonded to C", "eV": {"r²SCAN": -2.51, "HSE06": -2.57, "PBEsol": -2.5}, "initial-state_part_in_r²SCAN_eV": -0.4, "final-state_part_in_r²SCAN_eV": -2.11}], "in_r²SCAN": {"bader_charge_without_and_with_the_hole_e": [-1.26, -0.74], "species'_gain_of_bader_electrons_with_the_hole": 0.32, "correction_for_the_hole's_images_already_included_eV": 2.48}}, {"line": "C 1s", "atom": "C2", "which_is": "C in acetone, bonded to O and 2 C, and to O of the surface", "atoms_like_it_with_itself": 1, "bond_lengths_ang": {"O": [1.37], "C": [1.52, 1.52], "surface O": [1.48]}, "height_over_the_clean_face's_outermost_heavy_atom_ang": 1.2, "binding_energy_eV": {"r²SCAN": 292.45, "HSE06": 292.58, "PBEsol": 292.45}, "shifts": [{"from": "free acetone's C bonded to O and 2 C", "eV": {"r²SCAN": -1.25, "HSE06": -1.26, "PBEsol": -1.25}, "initial-state_part_in_r²SCAN_eV": 0.61, "final-state_part_in_r²SCAN_eV": -1.86}], "in_r²SCAN": {"bader_charge_without_and_with_the_hole_e": [1.06, -0.06], "species'_gain_of_bader_electrons_with_the_hole": 0.6, "correction_for_the_hole's_images_already_included_eV": 2.62}}, {"line": "C 1s", "atom": "C3", "which_is": "C in acetone, bonded to 3 H and C", "atoms_like_it_with_itself": 2, "bond_lengths_ang": {"H": [1.09, 1.09, 1.09], "C": [1.52]}, "height_over_the_clean_face's_outermost_heavy_atom_ang": 2.2, "binding_energy_eV": {"r²SCAN": 289.6, "HSE06": 289.62, "PBEsol": 289.6}, "shifts": [{"from": "free acetone's C bonded to 3 H and C", "eV": {"r²SCAN": -1.53, "HSE06": -1.55, "PBEsol": -1.54}, "initial-state_part_in_r²SCAN_eV": -0.26, "final-state_part_in_r²SCAN_eV": -1.27}], "in_r²SCAN": {"bader_charge_without_and_with_the_hole_e": [-0.03, -1.07], "species'_gain_of_bader_electrons_with_the_hole": 0.2, "range_of_the_like_atoms'_initial-state_shifts_from_this_one_eV": [0.0, 0.06], "correction_for_the_hole's_images_already_included_eV": 2.78}}, {"line": "Zr 3d5/2", "atom": "Zr4", "which_is": "surface Zr bonded to 6 O, and to O of the species", "atoms_like_it_with_itself": 1, "bond_lengths_ang": {"O": [2.08, 2.14, 2.15, 2.22, 2.25, 2.33], "species O": [2.03]}, "height_over_the_clean_face's_outermost_heavy_atom_ang": -1.7, "binding_energy_eV": {"r²SCAN": 185.98, "HSE06": 186.0, "PBEsol": 185.66}, "shifts": [{"from": "the substrate's own line", "eV": {"r²SCAN": -0.13, "HSE06": -0.12, "PBEsol": -0.12}, "initial-state_part_in_r²SCAN_eV": -0.22, "final-state_part_in_r²SCAN_eV": 0.09}], "in_r²SCAN": {"bader_charge_without_and_with_the_hole_e": [2.65, 2.69], "correction_for_the_hole's_images_already_included_eV": 2.27}}, {"line": "O 1s", "atom": "O5", "which_is": "surface O bonded to H and Zr, and to C of the species", "atoms_like_it_with_itself": 1, "bond_lengths_ang": {"H": [0.98], "Zr": [2.37], "species C": [1.48]}, "hydrogen_bonds": ["donated to O, 1.91 Å from the H"], "height_over_the_clean_face's_outermost_heavy_atom_ang": 0.5, "binding_energy_eV": {"r²SCAN": 537.16, "HSE06": 537.17, "PBEsol": 537.18}, "shifts": [{"from": "the substrate's own line", "eV": {"r²SCAN": 2.5, "HSE06": 2.53, "PBEsol": 2.35}, "initial-state_part_in_r²SCAN_eV": 1.24, "final-state_part_in_r²SCAN_eV": 1.26}], "in_r²SCAN": {"bader_charge_without_and_with_the_hole_e": [-1.25, -0.82], "correction_for_the_hole's_images_already_included_eV": 2.51}}, {"line": "Zr 3d5/2", "atom": "Zr6", "which_is": "surface Zr bonded to 7 O", "atoms_like_it_with_itself": 1, "bond_lengths_ang": {"O": "2.04 to 2.37"}, "height_over_the_clean_face's_outermost_heavy_atom_ang": -1.6, "binding_energy_eV": {"r²SCAN": 185.85, "HSE06": 185.86, "PBEsol": 185.55}, "shifts": [{"from": "the substrate's own line", "eV": {"r²SCAN": -0.26, "HSE06": -0.26, "PBEsol": -0.23}, "initial-state_part_in_r²SCAN_eV": -0.37, "final-state_part_in_r²SCAN_eV": 0.11}], "in_r²SCAN": {"bader_charge_without_and_with_the_hole_e": [2.65, 2.71], "correction_for_the_hole's_images_already_included_eV": 2.23}}, {"line": "Zr 3d5/2", "atom": "Zr7", "which_is": "surface Zr bonded to 6 O", "atoms_like_it_with_itself": 1, "bond_lengths_ang": {"O": [1.98, 2.14, 2.15, 2.19, 2.2, 2.21]}, "height_over_the_clean_face's_outermost_heavy_atom_ang": -1.4, "binding_energy_eV": {"r²SCAN": 186.47, "HSE06": 186.54, "PBEsol": 186.14}, "shifts": [{"from": "the substrate's own line", "eV": {"r²SCAN": 0.37, "HSE06": 0.41, "PBEsol": 0.35}, "initial-state_part_in_r²SCAN_eV": 0.28, "final-state_part_in_r²SCAN_eV": 0.09}], "in_r²SCAN": {"bader_charge_without_and_with_the_hole_e": [2.65, 2.68], "correction_for_the_hole's_images_already_included_eV": 2.22}}], "agreement_of_the_functionals": {"shifts_whose_sign_they_agree_on": 8, "shifts_whose_sign_they_disagree_on": 0, "their_mean_span": "0.05 eV, or 5% of the shifts' mean size"}, "clean_face's_top_atoms'_binding_energies_in_r²SCAN_eV": ["O bonded to H and 2 Zr, 0.0 Å deep: 535.68", "O bonded to H and 2 Zr, 0.3 Å deep: 536.22", "Zr bonded to 7 O, 1.2 Å deep: 186.55", "O bonded to 3 Zr, 1.2 Å deep: 534.07", "Zr bonded to 6 O, 1.7 Å deep: 185.88", "O bonded to 4 Zr, 2.6 Å deep: 534.58", "Zr bonded to 7 O, 2.0 Å deep: 186.24", "O bonded to 3 Zr, 1.8 Å deep: 534.34", "O bonded to 3 Zr, 2.8 Å deep: 534.17"], "structure": {"about": "In Å, with z along the outward normal. The atoms with lines are numbered, and the rest of the species and the slab's nearest atoms follow.", "cell_ang": [[11.97, 0.0, 0.0], [-4.981, 11.115, 0.0], [0.0, 0.0, 23.0]], "atoms": ["O1 0.00 0.00 0.00", "C2 -0.95 0.41 0.90", "C3 -0.31 1.36 1.91", "Zr4 0.11 -0.46 -1.97", "O5 -2.05 1.14 0.25", "Zr6 -3.00 0.74 -1.89", "Zr7 3.17 1.01 -1.64", "C -1.62 -0.77 1.59", "H -0.86 -1.41 2.03", "H -2.31 -0.43 2.36", "H -2.19 -1.34 0.85", "H -1.05 1.78 2.59", "H 0.20 2.16 1.38", "H 0.43 0.81 2.49", "H -1.74 2.06 0.10", "O 4.22 0.33 -3.17", "O -3.06 0.36 -3.89", "O -3.38 2.75 -1.62", "O -1.85 -1.11 -1.74", "O -1.01 1.36 -2.25", "O -4.28 -0.79 -1.17", "O 1.41 1.09 -2.86", "O 0.55 -2.45 -2.63", "O 2.23 -0.90 -1.36", "O 4.61 2.66 -1.46", "O 2.06 2.86 -1.18", "O 4.83 0.03 -0.58", "H -1.00 -3.01 -0.04", "O -5.13 1.21 -2.60", "O -0.27 -0.55 -4.27", "H -0.42 4.20 0.07", "O -0.94 3.67 -0.55", "H 5.36 0.65 -0.07", "O -1.52 -3.63 -0.56", "Zr -3.28 -2.70 -1.56", "Zr 5.97 -0.77 -2.31", "Zr -4.78 1.33 -4.72", "Zr 0.27 2.93 -2.31"]}, "run_times": ["the ground state of a slab in VASP, in PBEsol and then r²SCAN and then HSE06, with its answer to a field (136 atoms): 3,840 s on 16 vCPUs (AMD EPYC).", "a core hole of a slab in VASP, in PBEsol and then r²SCAN and then HSE06, 7 runs (136 atoms): 1,685 to 3,030 s each on 16 vCPUs (AMD EPYC, Intel Xeon)."]}